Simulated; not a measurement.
{"formula": "Hf2Cr3Si", "space_group": "R-3m", "property": "electric field gradients and quadrupole couplings", "method": {"name": "r²SCAN", "program": "dft", "known_error": "In our tests on 74 crystals, none a known magnet or with a U, 83 quadrupole couplings lay typically 10% from the measured ones, but small ones can be far off, and in four salts with nearly degenerate d orbitals Fe's Mössbauer splittings were mostly 1.6 to 3 times too large."}, "notes": ["The gradients are for atoms at rest. Vzz is the tensor's principal value of largest size. A coupling is the size of eQVzz/h, for the isotope's tabulated quadrupole moment Q (Stone, IAEA, INDC(NDS)-0833, 2021).", "Spin–orbit coupling is left out, which can move the gradients at and beside Hf. In our tests it moved some heavy elements' by next to nothing, and Bi's in Bi₂Se₃ by over half.", "The remaining notes are on the crystal's structure and ground state.", "r²SCAN puts the magnetic metals Cr, Fe and Co too low in energy beside many of their compounds, so one that has been made can seem unstable, most of all where that element is among its competing phases.", "r²SCAN can give a metal moments that are too large, or that the real one lacks, and can choose the wrong order."], "caution": "Some of these results are doubtful; see the notes after them.", "values": {"sites": {"Hf": {"Vzz_1e21_V_per_m2": -10.1, "asymmetry": 0.05, "isotope": "177Hf", "quadrupole_coupling_size_MHz": 821, "highest_NQR_line_MHz": 176}, "Cr": {"Vzz_1e21_V_per_m2": 4.86, "asymmetry": 0.52, "isotope": "53Cr", "quadrupole_coupling_size_MHz": 17.6, "highest_NQR_line_MHz": 9.2}, "Si": {"Vzz_1e21_V_per_m2": -2.52, "asymmetry": 0.01}}}, "structure": {"cell": {"a": 4.974, "c": 12.483}, "sites": [["Hf", "6c", 0, 0, 0.3781], ["Cr", "9d", 0.5, 0, 0.5], ["Si", "3a", 0, 0, 0]], "relaxed_in": "r²SCAN", "starting_structure": "a calculated one from the Alexandria database"}, "ground_state": {"method": "r²SCAN", "program": "dft", "energy_above_hull_meV_per_atom": 202, "magnetic_order": "antiferromagnetic"}, "notes_on_the_results": {"notes": ["By Löwdin's projections, Cr's d orbitals hold 5.17 electrons, and dxy + dx²−y² − (dxz + dyz)/2 − dz² is +0.17, with z along the axis of Vzz. These counts move charge from anions to cations, so they compare only between sites with like neighbours, and to about 0.03 electron. A positive imbalance makes Vzz more positive, but uneven p orbitals, which aren't counted, often outweigh it.", "At Hf and Si, a coarser mesh of k-points may change the gradient by up to a quarter, or by 0.04 × 10²¹ V/m² where it is small.", "The gradients are those of the magnetic state, whose order, uneven filling of the orbitals or slight distortion can give a site a gradient or an asymmetry that the structure's symmetry forbids. Where it makes a site's atoms differ, the largest is given. Vzz runs from +4.26 to +4.86 at Cr. An NQR line leaves out the hyperfine field of that order, which would split it.", "The remaining notes are on the crystal's structure and ground state.", "Another structure of this formula, one from the Materials Project in space group P6_3/mmc, lies 31 meV per atom below the crystal.", "In its magnetic order, a distortion strains the crystal by up to 0.4%, which is averaged out in the structure that is given."]}, "run_times": {"this_property": ["r²SCAN single point with electric field gradients, 2 runs (12 atoms, spin-polarised): 46 s (1,183 k-points) and 82 s (500 k-points) on 16 vCPUs.", "r²SCAN single point (12 atoms, 512 k-points, spin-polarised): 81 s on 16 vCPUs (Intel Xeon).", "Together these used 56 vCPU-minutes."]}}